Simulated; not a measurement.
{"formula": "KNiPS4", "space_group": "P4_2/mnm", "property": "effective masses", "method": {"name": "r²SCAN+rVV10 without spin–orbit coupling or phonons, as the bare bands' conductivity masses, averaged over each edge's carriers at 300 K", "program": "The DFT code and BoltzTraP2 26.3.1"}, "notes": ["A carrier's mass is the harmonic mean over directions.", "The distance to the next band is the least at one k-point, among the states within 0.1 eV of the edge.", "Values are capped at 50 mₑ. A heavier mass is only rough, and the interpolation's noise can make it far too light.", "The remaining notes are on the crystal's structure and ground state.", "The gap in r²SCAN+rVV10 is typically 20 to 30% too narrow, by our tests."], "caution": "Some of these results are doubtful; see the notes after them.", "structure": {"cell": {"a": 8.243, "c": 10.558}, "sites": [["K", "4d", 0, 0.5, 0.25], ["Ni", "2a", 0, 0, 0], ["Ni", "2b", 0, 0, 0.5], ["P", "4f", 0.2495, 0.2495, 0], ["S", "8i", 0.2337, 0.4969, 0], ["S", "8j", 0.1354, 0.1354, 0.1463]], "relaxed_in": "r²SCAN+rVV10", "starting_structure": "a calculated one from the Materials Project"}, "values": {"electron_mass_mₑ": 1.1, "electron_masses_by_direction_mₑ": {"in the ab plane": 0.79, "along c": 4.1}, "electron_density_of_states_mass_mₑ": 1.3, "effective_density_of_conduction_states_at_300_K_per_cm3": 3.6e+19, "conduction_bottom_at": "Γ", "distance_to_the_next_conduction_band_eV": 0.0, "hole_mass_mₑ": 5.7, "hole_masses_by_direction_mₑ": {"in the ab plane": 3.9, "along c": "over 50"}, "hole_density_of_states_mass_mₑ": 12, "effective_density_of_valence_states_at_300_K_per_cm3": 9.8e+20, "valence_top_at": "M", "distance_to_the_next_valence_band_eV": 0.0}, "ground_state": {"method": "r²SCAN+rVV10", "program": "dft", "energy_above_hull_meV_per_atom": 19, "magnetic_order": "none"}, "notes_on_the_results": {"notes": ["Holes, whose edge lies at M: 3.86 mₑ in the ab plane and 92 along c, with a harmonic mean of 5.67. Their density-of-states mass, with all bands and valleys, is 11.5 mₑ. Two bands meet at the edge.", "The gap of these bands, 1.20 eV, is well under HSE06's with spin–orbit coupling, 2.92, but HSE06 can overstate the gaps of such compounds, so either may be the nearer."], "on_the_method": {"known_error": "We have no test on bands as narrow as its holes', whose masses depend strongly on the functional, and whose real carriers often hop as small polarons."}}, "run_times": {"this_property": ["r²SCAN+rVV10 single point with band energies, 6 runs (28 atoms, 3×3×3 k-mesh): from 9 s (bands at 5 k-points) to 68 s (bands at 320 k-points) on 16 vCPUs (AMD EPYC), summing to 3.6 min.", "r²SCAN+rVV10 single point with band energies (28 atoms, 3×3×3 k-mesh, bands at 1 k-point): 19 s on 4 vCPUs (AMD EPYC).", "BoltzTraP2, band interpolation and Boltzmann transport (28 atoms, 16 bands, 325 irreducible k-points): 10 s on 4 vCPUs (AMD EPYC).", "Together these used 59 vCPU-minutes."]}}